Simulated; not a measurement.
{"formula": "Mn3B4", "space_group": "Immm", "property": "relaxed structure and ground state", "method": {"name": "r²SCAN", "program": "VASP 6.6.1", "in_general": "The crystal is relaxed with density functional theory in VASP, a plane-wave PAW code, using r²SCAN, a meta-GGA functional, with spin. DFT starts from a learned potential's guess (PET-MAD or PET-OMat) where that lies near the starting structure, and from the starting structure too where the guess goes far. A few collinear magnetic orders are tried wherever a moment survives, and the relaxation keeps the starting symmetry unless such an order lowers it. All this is at 0 K, for perfectly ordered crystals, without zero-point energy, spin–orbit coupling, a Hubbard U or long-range dispersion forces. VASP gives the energies, forces and stresses, and our own optimiser moves the atoms and the cell, with the stress corrected for the finite cutoff.", "caveats": ["In our tests r²SCAN made most magnetic metals' net moments too large, a few by over half. A weak moment can be several times too large, and even a large one may not be real."]}, "notes": ["In our tests r²SCAN made most magnetic metals' net moments too large, a few by over half. A weak moment can be several times too large, and even a large one may not be real."], "values": {"volume_Å3_per_atom": 8.15, "density_g_per_cm3": 6.05, "formation_energy_eV_per_atom": -0.392, "cohesive_energy_eV_per_atom": 5.3, "band_gap_eV": 0.0, "magnetic_order": "ferromagnetic", "net_spin_moment_μB_per_formula_unit": 7.07, "largest_atomic_spin_moment_μB": 2.47}, "structure": {"cell": {"a": 2.944, "b": 3.009, "c": 12.886}, "sites": [["Mn", "2a", 0, 0, 0], ["Mn", "4j", 0.5, 0, 0.1874], ["B", "4i", 0, 0, 0.4335], ["B", "4j", 0.5, 0, 0.3586]], "relaxed_in": "r²SCAN", "starting_structure": "a measured one from the Crystallography Open Database", "before_relaxation": {"space_group": "Immm", "cell": {"a": 2.96, "b": 3.032, "c": 12.86}, "sites": [["Mn", "2a", 0, 0, 0], ["Mn", "4j", 0.5, 0, 0.186], ["B", "4i", 0, 0, 0.443], ["B", "4j", 0.5, 0, 0.371]]}}, "measured": ["Measured at an unlisted temperature: a = 2.960 Å, b = 3.032 Å and c = 12.860 Å (Acta Chemica Scandinavica, 1950; COD 1511484). The relaxed volume is 1.1% smaller. Only the cell is compared, since that entry's coordinates are uncertain."], "notes_on_the_results": {"notes": ["Relaxed Mn₃B₄: space group Immm, 7 atoms in the primitive cell, 8.15 Å³ per atom, 6.05 g/cm³", "Neighbours: Mn1 has 12 B (8 at 2.27 and 4 at 2.36 Å) and 8 Mn (4 at 2.83, 2 at 2.94 and 2 at 3.01 Å). Mn2 has 7 B (2 at 2.17, 4 at 2.19 and 1 at 2.21 Å) and 10 Mn at 2.65 to 3.01 Å. B1 has 3 B (1 at 1.71 and 2 at 1.76 Å) and 6 Mn (2 at 2.17 and 4 at 2.27 Å). B2 has 2 B at 1.76 Å (114° apart) and 7 Mn (4 at 2.19, 1 at 2.21 and 2 at 2.36 Å).", "DFT ends in this structure both from the starting structure and from a learned potential's guess.", "Formation energy: −0.392 eV per atom, from antiferromagnetic δ-Mn (space group Im-3m, lower in r²SCAN than its usual form) and α-rhombohedral B (space group R-3m).", "Cohesive energy: 5.30 eV per atom, from free atoms. The elements' own are Mn 3.23, B 6.16.", "Magnetism: ferromagnetic, with a net moment of 7.07 μB per formula unit (μ₀M = 1.444 T). The moments within atomic spheres, whose radii are about 0.4 of each atom's shortest bond and so grow with it, are Mn1 2.47, Mn2 2.36, B1 −0.04, B2 −0.09 μB.", "This is the lowest state found from 19 collinear starts. On the structure relaxed from parallel spins, rougher runs with fewer k-points give the states these energies in meV per Mn, by the share of pairs that are opposed: parallel, 0; none of Mn2–Mn2 at 2.65 Å and half of Mn1–Mn2 at 2.83 Å, +39; none of Mn2–Mn2 at 2.65 Å and all of Mn1–Mn2 at 2.83 Å, +48; all of Mn2–Mn2 at 2.65 Å and all of Mn1–Mn2 at 2.83 Å, +141. With each relaxed and with the full k-points, the best other state lies 35 meV per Mn higher. The list leaves out further states, from +70 up.", "Band gap (r²SCAN): none, so it is a metal. Its electrons could fill whole bands, but these overlap the next by at least 1.75 eV. The density of states at the Fermi level, averaged over about 0.1 eV, is 0.25 per eV per atom. Its spin polarisation is 18%, in favour of the majority spin."]}, "run_times": {"this_calculation": ["VASP, r²SCAN single point, 17 runs (light settings): from 50 s (7 atoms, 72 k-points, spin-polarised) to 7.0 min (14 atoms, 216 k-points, spin-polarised) on 4 vCPUs (AMD EPYC), summing to 50 min.", "VASP, r²SCAN single point, 12 runs (spin-polarised): from 1.9 min (7 atoms, 800 k-points) to 9.3 min (28 atoms, 144 k-points, light settings) on 16 vCPUs, summing to 51 min.", "The learned potential PET-OMat, finite-difference Hessian to precondition DFT's relaxation, 7 runs: from 10 s (7 atoms) to 11 s (14 atoms) on 4 vCPUs (AMD EPYC), summing to 71 s.", "VASP, r²SCAN relaxation, 6 runs (spin-polarised): from 3.2 min (7 atoms, 384 k-points, 3 steps) to 9.9 min (14 atoms, 180 k-points, 3 steps) on 16 vCPUs, summing to 39 min.", "VASP, r²SCAN relaxation (7 atoms, 144 k-points, spin-polarised, 5 steps): 5.7 min on 4 vCPUs (AMD EPYC).", "VASP, r²SCAN single point with band energies (7 atoms, 800 k-points, bands at 327 k-points, spin-polarised): 4.2 min on 16 vCPUs (Intel Xeon).", "Together these used 29 vCPU-hours."]}}